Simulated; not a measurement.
{"formula": "ScInS2", "space_group": "R-3m", "property": "point defect", "of": {"defect": "Zr on Sc's site"}, "method": {"name": "HSE06 supercell at one k-point, with the atoms held where r²SCAN left them after a search in PBEsol, and corrected for its size", "program": "VASP 6.6.1, with our DFT code for the band gap and the permittivities, and pydefect 0.10.1 for the correction"}, "notes": ["Charges from +1 to −1 were calculated, in a supercell of 48 atoms whose images lie 10.8 Å apart. There, at one mean-value k-point, away from Γ, VASP relaxed eleven defect structures with PBEsol, and then, with r²SCAN, the best at each charge that the defect held. A relaxation stops, often at its first step in the second functional, once it is predicted to gain under 4 meV more in the first or 8 meV in the second, and that gain is counted. One that runs out of steps may have up to 50 meV left. The size correction (after Kumagai and Oba) uses a static permittivity of 44 to 119 by axis.", "VASP then ran HSE06 on four of the defect's structures and on the perfect cell, with the atoms held. Those are the states that were stable in r²SCAN or might become so, with any other spin that lay lowest in PBEsol but that neither of the two could hold, and the hybrid hasn't tested any other charge. The valence-band top is the perfect cell's highest level, moved by r²SCAN's step from its k-point to the true top, and the gap of 0.8 eV is HSE06's by our DFT code.", "Only the nearest neighbours are listed, so longer bonds may be left out.", "A shallow level's depth isn't the hybrid's own, since the model takes its mass and permittivity from the study in r²SCAN."], "caution": "Some of these results are doubtful; see the notes after them.", "structure": {"cell": {"a": 3.753, "c": 22.289}, "sites": [["Sc", "3a", 0, 0, 0], ["In", "3b", 0, 0, 0.5], ["S", "6c", 0, 0, 0.2691]], "relaxed_in": "r²SCAN", "starting_structure": "a calculated one from the Alexandria database"}, "values": {"host_band_gap_eV": 0.83, "stable_charges": [1, 0], "transition_levels": [{"charges": "+1/0", "above_valence_band_eV": 0.83, "below_conduction_band_eV": 0.0, "kind": "shallow donor"}]}, "ground_state": {"method": "r²SCAN", "program": "our DFT code", "energy_above_hull_meV_per_atom": 49, "magnetic_order": "none"}, "notes_on_the_results": {"notes": ["As the Fermi level rises through the gap, the defect's charge goes from +1 to 0. (+1/0) is shallow: no deeper state of its electron was found, and a hydrogen-like model with a calculated band mass of 0.85 free-electron masses binds it by under 0.01 eV. No negative state was found to be stable in the gap (though the crossing (+1/−1) lies only 0.14 eV inside the conduction band).", "Counting from the valence-band top, the study from r²SCAN's energies, in the same gap, has (+1/0) shallow, under 0.01 eV from the conduction-band bottom by a hydrogen-like model.", "At a charge of +1, it has 6 S at 2.58 Å, where Sc had 6 S at 2.60 Å.", "Where Zr has a partly filled d or f shell, its levels are less sure, since its structures and spins come from semilocal functionals, and a hybrid too can misplace such a shell. At a charge of −1 the extra electrons spread widely from each of the search's usual starting structures that settled in PBEsol, whose conduction band lies too low. So four distorted starting structures were relaxed again at a k-point where that band lies 0.30 eV higher. None gave a settled structure with those electrons localised in the gap. A DX centre isn't ruled out.", "The remaining notes are on the crystal's structure and ground state.", "Another structure of this formula, one built by analogy with a form of TlScS₂, in space group P6_3/mmc, lies 7 meV per atom below the crystal.", "At its size, the gap in r²SCAN is typically 20 to 40% too narrow, by our tests, and can be under half the real one."], "on_the_method": {"known_error": "Twenty donors' levels were 0.13 eV from measured ones on average, but the eight deeper than 0.1 eV were 0.3 off and the worst 1.2."}}, "run_times": {"this_property": ["Our DFT code, r²SCAN single point, 2 runs (4 atoms): 4 s (100 k-points) and 4 s (400 k-points) on 4 vCPUs (Intel Xeon).", "Our DFT code, HSE06 single point with band energies (4 atoms, 196 k-points, bands at 2 k-points): 23 s on 16 vCPUs (Intel Xeon).", "Our DFT code, r²SCAN single point with band energies (4 atoms, 256 k-points, bands at 4 k-points): 4 s on 4 vCPUs (Intel Xeon).", "Our DFT code, r²SCAN DFPT Γ-point phonons, permittivity and Born charges with their ground state (4 atoms, 196 k-points, further k-points of its own for the field's response): 45 s on 4 vCPUs (Intel Xeon).", "Our DFT code, r²SCAN DFPT Γ-point phonons with their ground state (4 atoms, 722 k-points): 26 s on 16 vCPUs (Intel Xeon).", "pydefect, finite-size charge corrections, 12 runs: 2 to 3 s each on 4 vCPUs, summing to 30 s.", "Its runs, timed or not, include those on the perfect crystal, and the semilocal search for the defect's structures."]}}